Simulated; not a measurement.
{"material": "amorphous SiO₂/largely crystalline HfO₂ with an oxide layer of 50% Pb and 50% Ti", "family": "dipole layers between amorphous silica and largely crystalline hafnia", "design": {"dopant": "Ti", "codopant": "Pb", "share": 50}, "added_cations_1e14_per_cm2": {"Pb": 3.63, "Ti": 3.63}, "method": "Learned potentials made this structure. NEP89 quenched the two films, and PET-MAD relaxed them, and then, with every mass set to 25 u, melted the middle of the stack at 5000 K, held it at 3200 K for 4.5 ps, cooled it to 1400 K in 9 ps and then to 100 K, and relaxed it. r²SCAN at 500 eV (PAW, Γ point, dipole correction) then relaxed it for up to 12 steps, towards 0.12 eV/Å. Atoms tagged 0 stayed where the potentials put them, and those tagged 2 moved as one body. The undoped stacks' and crystalline oxides' values were calculated beforehand in the DFT code, with the same PAW files. A threshold shift is the vacuum step of a blank, which is the same stack with a layer of HfO₂, less this stack's.", "check_against_measurements": "This method missed its check: for six elements, differences between mean shifts were 0.32 V off, where 0.25 was allowed and predicting no change gives 0.44. That supports a large change's direction, and not its size. The other quantities are unchecked. No measured shift was compared for Pb. Measured with Ti alone, in other stacks: about +0.25 V for 1 nm of its oxide (Maeng et al., Applied Physics Letters 96, 082905, 2010).", "limits": "There is no silicon channel, gate metal or fixed charge, and the layer was put at the interface by hand. The potentials have no explicit long-range electrostatics. PET-MAD's energies favour large dipoles more than r²SCAN's do, so it probably exaggerates differences between layers. The slab's free faces can set its gap. The melt's height is fixed by an assumed volume for each oxide, which the added thickness mostly repeats.", "note": "This is one small glass. Its step scatters from glass to glass by 0.6 to 1.2 V, depending on the layer, so only the mean of many is a prediction. A state's shares are as the DFT code divides it among the atoms, and another division would give other shares.", "zero_of_the_shifts": "The blank only adds HfO₂ to HfO₂, which should shift nothing, yet its vacuum step lies 0.26 ± 0.05 V from that of the stack with no layer, for an unknown cause. So the zero of these shifts is unsure by about that much, and those from the blank were mostly more negative than the measured ones.", "threshold_shift_of_all_cells_V": {"mean": -0.456, "standard_error": 0.061, "cells": 127, "mean_from_the_stack_with_no_layer": -0.196}, "r2SCAN": {"vacuum_step_hafnia_less_silica_eV": -0.116, "slab_gap_eV": 2.666, "highest_filled_state_shares": {"Si": 0.0, "O": 0.95, "Hf": 0.05, "Pb": 0.0, "Ti": 0.0}, "lowest_empty_state_shares": {"Si": 0.01, "O": 0.19, "Hf": 0.02, "Pb": 0.01, "Ti": 0.78}, "threshold_shift_V": -1.045, "largest_force_left_eV_per_angstrom": 0.09, "dopants": {"Pb": {"effective_coordination_number": 3.82, "oxygen_bond_angstrom": 2.37, "share_of_its_oxygens_on_Si": 0.43, "share_of_its_oxygens_on_Hf": 0.64}, "Ti": {"effective_coordination_number": 4.43, "oxygen_bond_angstrom": 1.872, "share_of_its_oxygens_on_Si": 0.29, "share_of_its_oxygens_on_Hf": 0.71}}, "Si_O_Si_bridges": 44, "oxygens_on_one_Si": 8, "O_O_bonds": 0}, "structure_from_the_learned_potentials": {"cell_angstrom": [10.5, 10.5, 30.0], "elements": "Si Si O O Si O Si O Si Si O O O O O O Si O O Si O O Si O O O O O Si O O O O Si O O Si Si O O Si O Si Si O O Si Si O O O O O O Si O O O O O O O Si O O Si O Si Si O O Si O O O O O O Hf O Hf O O O Hf O O O O O O O Hf O O Hf O O O Hf O Hf Hf Hf Hf O Hf O Hf Hf O Hf O O O O O Hf O O Hf Hf O O Hf Hf O O O O O O O O O Hf Hf O O O Hf O Hf Hf O O O O Pb O O Ti Pb Pb O Pb O O Ti Ti O Ti O O", "tags": "01010000111000011101111001001111111001100001110001010110001110011110111022211112211121111122122211112122122121122121211221212111121112221121111211111111111111111111", "positions_angstrom": [[4.026, 0.804, 6.425], [7.917, 2.781, 12.566], [7.85, 9.579, 5.579], [7.386, 6.679, 10.321], [6.425, 9.243, 6.336], [7.815, 1.216, 8.792], [9.622, 6.257, 6.254], [5.628, 2.714, 9.072], [5.262, 9.205, 10.637], [2.452, 2.744, 11.115], [0.449, 5.738, 12.307], [0.784, 2.546, 5.734], [5.471, 4.987, 5.785], [0.204, 5.222, 5.554], [9.85, 6.064, 7.873], [5.225, 7.943, 9.535], [6.585, 1.606, 9.831], [1.973, 9.441, 9.324], [6.724, 6.075, 7.846], [6.13, 6.549, 9.314], [10.228, 4.63, 10.007], [3.277, 3.72, 10.158], [10.395, 4.389, 11.597], [9.876, 7.841, 5.907], [8.093, 5.905, 5.744], [4.015, 9.615, 11.548], [2.8, 4.302, 5.673], [1.184, 4.244, 7.746], [7.169, 7.17, 11.857], [5.81, 0.187, 10.114], [1.465, 6.567, 9.144], [2.198, 1.442, 10.124], [9.65, 9.979, 12.406], [4.638, 3.992, 9.349], [5.33, 5.294, 9.97], [3.598, 0.368, 7.958], [8.024, 10.09, 8.702], [1.871, 6.516, 12.548], [6.533, 6.183, 12.906], [4.524, 2.376, 6.269], [1.084, 0.961, 6.037], [5.212, 10.276, 5.952], [9.383, 9.387, 6.148], [9.244, 8.88, 11.297], [8.959, 3.978, 12.184], [4.63, 4.538, 14.24], [1.238, 4.073, 6.135], [2.177, 0.593, 8.747], [4.113, 4.438, 7.926], [4.36, 2.017, 15.225], [6.049, 7.687, 5.938], [2.166, 7.622, 11.353], [2.629, 0.649, 5.556], [6.305, 8.578, 11.762], [9.18, 0.203, 13.816], [6.734, 9.429, 7.939], [9.28, 9.691, 7.754], [1.032, 0.646, 7.625], [7.196, 2.216, 11.204], [0.985, 3.183, 11.63], [10.434, 8.312, 10.413], [10.432, 10.447, 5.456], [4.257, 4.004, 6.368], [7.946, 10.084, 14.704], [6.791, 3.185, 13.624], [1.439, 8.016, 9.919], [8.251, 9.528, 10.192], [0.467, 5.274, 8.766], [3.239, 4.089, 13.482], [8.648, 7.704, 12.249], [1.858, 7.454, 13.873], [6.55, 6.152, 6.252], [5.519, 9.609, 23.733], [7.985, 8.189, 22.39], [2.97, 9.732, 23.846], [6.954, 0.829, 18.332], [8.521, 9.456, 17.455], [0.3, 1.047, 21.857], [8.886, 0.7, 18.99], [10.492, 9.76, 23.889], [9.821, 1.186, 23.536], [3.335, 2.716, 12.498], [0.177, 7.958, 18.904], [5.031, 2.76, 19.283], [9.588, 4.523, 23.403], [2.685, 2.709, 20.256], [5.157, 9.84, 20.37], [4.957, 5.932, 19.094], [2.341, 10.01, 20.319], [0.118, 4.571, 21.65], [3.081, 6.39, 23.774], [8.009, 4.338, 22.219], [3.962, 1.0, 20.104], [0.585, 2.849, 23.682], [8.454, 6.215, 23.864], [6.741, 9.794, 22.163], [5.876, 4.217, 16.698], [3.114, 7.958, 18.315], [5.495, 7.728, 21.587], [2.911, 7.783, 15.673], [5.549, 1.133, 21.927], [1.652, 9.336, 18.643], [4.224, 8.072, 23.284], [1.914, 2.845, 22.157], [1.419, 6.199, 18.432], [2.737, 8.099, 21.87], [1.626, 9.795, 22.24], [8.45, 2.579, 19.607], [4.276, 0.886, 23.537], [4.712, 7.951, 19.67], [8.374, 6.715, 17.585], [9.646, 7.864, 23.441], [0.394, 6.275, 23.745], [6.902, 6.728, 15.535], [2.814, 4.637, 21.929], [1.456, 6.668, 16.468], [5.802, 1.576, 24.544], [3.697, 4.492, 19.828], [0.325, 0.35, 18.506], [8.672, 2.795, 24.245], [6.95, 6.164, 22.346], [8.936, 4.57, 20.047], [8.06, 0.705, 22.815], [10.364, 5.045, 18.857], [4.344, 4.773, 23.438], [6.339, 6.134, 17.511], [4.546, 7.774, 13.993], [3.5, 0.413, 18.253], [2.406, 6.188, 20.181], [3.5, 2.85, 23.607], [0.301, 8.03, 21.874], [8.204, 6.437, 20.517], [2.011, 3.992, 14.459], [5.573, 6.602, 23.72], [2.754, 0.981, 22.015], [1.708, 6.299, 22.175], [6.659, 2.871, 18.169], [1.76, 9.574, 16.614], [6.032, 4.128, 24.224], [5.34, 4.825, 21.698], [3.471, 0.566, 16.276], [8.287, 9.748, 20.227], [8.523, 7.99, 19.132], [6.861, 2.642, 23.305], [2.605, 4.579, 18.133], [3.266, 9.79, 14.718], [3.02, 5.385, 12.486], [1.721, 1.716, 16.334], [0.991, 3.9, 16.322], [10.498, 0.094, 14.734], [8.844, 1.685, 13.303], [5.755, 3.129, 15.157], [8.996, 7.672, 15.688], [5.403, 9.922, 13.692], [4.474, 6.633, 16.239], [2.07, 9.759, 12.748], [9.266, 1.43, 16.907], [6.871, 2.015, 16.176], [5.446, 6.348, 14.476], [7.196, 0.16, 16.54], [6.401, 7.955, 18.648], [0.302, 0.598, 16.525], [5.514, 10.146, 16.251], [7.353, 4.67, 18.718]]}, "structure_after_r2SCAN": {"cell_angstrom": [10.5, 10.5, 30.0], "elements": "Si Si O O Si O Si O Si Si O O O O O O Si O O Si O O Si O O O O O Si O O O O Si O O Si Si O O Si O Si Si O O Si Si O O O O O O Si O O O O O O O Si O O Si O Si Si O O Si O O O O O O Hf O Hf O O O Hf O O O O O O O Hf O O Hf O O O Hf O Hf Hf Hf Hf O Hf O Hf Hf O Hf O O O O O Hf O O Hf Hf O O Hf Hf O O O O O O O O O Hf Hf O O O Hf O Hf Hf O O O O Pb O O Ti Pb Pb O Pb O O Ti Ti O Ti O O", "tags": "01010000111000011101111001001111111001100001110001010110001110011110111022211112211121111122122211112122122121122121211221212111121112221121111211111111111111111111", "positions_angstrom": [[4.026, 0.804, 6.425], [8.023, 2.726, 12.547], [7.85, 9.579, 5.579], [7.415, 6.635, 10.294], [6.425, 9.243, 6.336], [7.815, 1.216, 8.792], [9.622, 6.257, 6.254], [5.628, 2.714, 9.072], [5.302, 9.178, 10.607], [2.508, 2.716, 11.114], [0.572, 5.702, 12.278], [0.784, 2.546, 5.734], [5.471, 4.987, 5.785], [0.204, 5.222, 5.554], [9.85, 6.064, 7.873], [5.251, 7.931, 9.497], [6.6, 1.612, 9.834], [1.987, 9.432, 9.304], [6.724, 6.075, 7.846], [6.142, 6.531, 9.313], [10.272, 4.605, 10.015], [3.265, 3.714, 10.127], [10.48, 4.358, 11.6], [9.876, 7.841, 5.907], [8.093, 5.905, 5.744], [4.062, 9.594, 11.514], [2.8, 4.302, 5.673], [1.184, 4.244, 7.746], [7.215, 7.116, 11.837], [5.856, 0.177, 10.119], [1.49, 6.551, 9.093], [2.223, 1.42, 10.127], [9.721, 9.912, 12.375], [4.638, 3.992, 9.348], [5.328, 5.29, 9.972], [3.598, 0.368, 7.958], [8.024, 10.09, 8.702], [2.003, 6.473, 12.489], [6.625, 6.12, 12.895], [4.524, 2.376, 6.269], [1.084, 0.961, 6.037], [5.212, 10.276, 5.952], [9.383, 9.387, 6.148], [9.29, 8.832, 11.263], [9.057, 3.938, 12.208], [4.766, 4.454, 14.242], [1.238, 4.073, 6.135], [2.177, 0.593, 8.747], [4.113, 4.438, 7.926], [4.499, 1.944, 15.174], [6.049, 7.687, 5.938], [2.263, 7.564, 11.281], [2.629, 0.649, 5.556], [6.344, 8.522, 11.717], [9.263, 0.118, 13.787], [6.734, 9.429, 7.939], [9.28, 9.691, 7.754], [1.032, 0.646, 7.625], [7.257, 2.21, 11.193], [1.049, 3.14, 11.644], [10.482, 8.254, 10.394], [10.432, 10.447, 5.456], [4.257, 4.004, 6.368], [8.036, 9.974, 14.654], [6.93, 3.144, 13.626], [1.486, 7.989, 9.887], [8.295, 9.51, 10.178], [0.467, 5.274, 8.766], [3.382, 4.048, 13.46], [8.694, 7.658, 12.209], [1.991, 7.424, 13.801], [6.55, 6.152, 6.252], [6.166, 9.345, 23.727], [8.632, 7.926, 22.384], [3.616, 9.469, 23.84], [7.2, 0.644, 18.277], [8.782, 9.358, 17.337], [0.941, 0.794, 21.873], [9.105, 0.475, 18.955], [11.139, 9.496, 23.883], [10.468, 0.922, 23.53], [3.456, 2.687, 12.448], [0.527, 7.802, 18.865], [5.38, 2.558, 19.149], [10.235, 4.259, 23.397], [3.038, 2.473, 20.182], [5.374, 9.607, 20.032], [5.327, 5.665, 19.012], [2.669, 9.843, 20.286], [0.72, 4.331, 21.636], [3.728, 6.126, 23.768], [8.656, 4.074, 22.213], [4.317, 0.769, 19.963], [1.231, 2.585, 23.676], [9.101, 5.952, 23.858], [7.388, 9.53, 22.157], [6.184, 4.074, 16.668], [3.377, 7.757, 18.442], [6.1, 7.638, 21.565], [3.096, 7.723, 15.551], [6.196, 0.87, 21.921], [2.002, 9.237, 18.584], [4.871, 7.808, 23.278], [2.561, 2.581, 22.151], [1.798, 6.114, 18.409], [3.384, 7.835, 21.864], [2.272, 9.532, 22.234], [8.789, 2.338, 19.614], [4.923, 0.622, 23.531], [5.059, 7.675, 19.732], [8.783, 6.561, 17.503], [10.293, 7.601, 23.435], [1.041, 6.012, 23.739], [7.126, 6.63, 15.547], [3.461, 4.373, 21.923], [1.744, 6.54, 16.431], [6.448, 1.312, 24.538], [4.002, 4.222, 19.614], [0.513, 0.109, 18.416], [9.318, 2.532, 24.239], [7.597, 5.9, 22.34], [9.388, 4.298, 20.028], [8.707, 0.442, 22.809], [10.773, 4.886, 18.848], [4.99, 4.509, 23.432], [6.76, 5.942, 17.511], [4.72, 7.735, 13.992], [3.609, 0.323, 18.155], [2.835, 5.896, 20.14], [4.147, 2.586, 23.601], [0.945, 7.759, 21.87], [8.683, 6.184, 20.454], [2.134, 3.918, 14.404], [6.219, 6.338, 23.714], [3.401, 0.717, 22.009], [2.354, 6.036, 22.169], [7.031, 2.696, 18.072], [2.079, 9.374, 16.529], [6.679, 3.865, 24.218], [6.046, 4.611, 21.73], [3.579, 0.487, 16.174], [8.572, 9.507, 20.197], [8.913, 7.732, 19.11], [7.508, 2.379, 23.299], [2.9, 4.395, 17.99], [3.388, 9.811, 14.531], [3.161, 5.351, 12.467], [1.829, 1.578, 16.268], [1.159, 3.82, 16.308], [10.579, -0.02, 14.711], [8.93, 1.6, 13.263], [5.904, 3.036, 15.14], [9.244, 7.598, 15.597], [5.515, 9.909, 13.603], [4.635, 6.537, 16.177], [2.113, 9.757, 12.677], [9.508, 1.495, 16.948], [7.007, 1.791, 16.103], [5.605, 6.292, 14.534], [7.27, -0.047, 16.495], [6.801, 7.668, 18.693], [0.384, 0.5, 16.507], [5.586, 9.955, 16.209], [7.829, 4.455, 18.614]]}, "run_times": ["melt and quench of 2 cells with the learned potential PET-MAD, 64 runs (164 atoms): 3,334 to 6,077 s each on 4 vCPUs (AMD EPYC).", "r²SCAN relaxation, 127 runs (164 atoms): 115 to 1,108 s each on 16 vCPUs (AMD EPYC, Intel Xeon).", "HSE06 single point, 4 runs (164 atoms): 477 to 693 s each on 16 vCPUs (AMD EPYC)."]}